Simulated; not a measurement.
{"subject": "Segregation of S in place of Al to the coincidence interface of Al3Sc(111) with Si-terminated 3C-SiC(111)", "series": ["Guests in place of Al at the coincidence interface of Al3Sc(111) with Si-terminated 3C-SiC(111), in which the guest changes", "S in place of Al at the interfaces of Al3Sc (L12), in which the other material or the faces that meet changes"], "method": "Plane-wave PAW r²SCAN, at a cutoff of 390 eV, with no spin–orbit coupling, zero-point energy or entropy. The periodic cell has 200 sites and one guest for every 1.16 nm² of the interface, 11.6 Å from its images. Its size is fixed, and its second interface, whose atoms are held, is 14.0 Å away across the Al3Sc. The learned potential PET-MAD proposed forms at the interface from 54 starts. r²SCAN relaxed 6 of those forms, mostly the likeliest to be lowest. The perfect crystal, in a cell of 108 sites, was searched likewise. Throughout, the perfect crystal included, the guest replaces one Al atom. It may prefer another sort of site, which isn't compared here. A guest beside a vacancy wasn't tried, and a large one may lie lower there. Nor was it tried on the sites of the SiC or inside that, where it may lie lower. Relaxations ran to 0.015 eV/Å, looser than the program's default, on 4 k-points with a Gaussian smearing of 0.25 eV. Each energy is a single point on 20 k-points, at a smearing of 0.15 eV, with a search for lower electronic states, extrapolated to no smearing. In those the program solves a few k-points and interpolates to the rest, which isn't its default, and the search's trials take a coarser mesh. The other cells' meshes are about as dense. The other methods are such single points on r²SCAN's lowest structures, scaled to their own volume of Al3Sc: PBEsol (390 eV, lengths × 0.9961) and RPBE (390 eV, lengths × 1.0128). Neighbours are an element's atoms up to 1.25 times as far as its nearest. A segregation energy is a form's energy less that of the guest's lowest form in the perfect crystal, so a negative one means that the interface binds it. Whether the guest would dissolve or precipitate isn't tested.", "known_errors": "In our tests on 6 cases at interfaces, twice the area moved the lowest segregation energy by 0.04 eV on average (8% of the mean size, and at most 0.11 eV), and the change in the work of separation by 0.07 eV on average (8% of the mean size, and at most 0.18 eV). Harder searches on other potentials found a form over 0.05 eV lower, in the bulk or at the interface, in none of 20 random cases, and on the faces in 4 of 20. None of those tests had a compound wire or SiO2. ", "lab_check": "Too few measurements could be compared to pass or fail our segregation energies at interfaces. Against the only one, a loosely measured enthalpy at Al's interface with Al₂O₃, r²SCAN bound the guest too weakly, by 57% of the measured size.", "clean_interface": {"method": "r²SCAN", "surface_cells_of_wire_and_partner": [4, 13], "angle_between_their_shortest_lattice_vectors_deg": 13.9, "wire_strain_percent": 0, "partner_principal_strains_percent": [4.1, 4.1], "wire_thickness_A": 14.0, "partner_thickness_A": 10.4, "wire_atoms_in_a_full_layer": 16, "wire_atoms_added_at_the_interface": 0, "wires_outer_layers": [{"atoms": 16, "spacing_from_the_partners_first_layer_A": 2.46}], "pairs_across_the_interface": {"Al-C": {"shortest_A": 3.12}, "Al-Si": {"shortest_A": 2.53, "within_2.78_A": {"pairs_per_nm2": 7.8, "mean_A": 2.61}}, "Sc-C": {"shortest_A": 3.06}, "Sc-Si": {"shortest_A": 2.69, "within_3.37_A": {"pairs_per_nm2": 6.1, "mean_A": 2.88}}}, "work_of_separation_J_m2": 2.43, "work_of_parting_one_layer_within_the_wire_J_m2": 2.27, "found_by": "learned potentials' searches over translations and the number of the wire's formula units, with the lowest forms relaxed in r²SCAN. The orientation and termination were chosen, and the interface was kept sharp."}, "in_the_perfect_crystal": [{"form": "in place of Al", "r²SCAN": {"site_without_the_guest": {"neighbours": "4 Sc at a mean 2.89 Å and 8 Al at a mean 2.89 Å", "Voronoi_volume_A3": 17.1}, "guest_off_that_site_A": 0.51, "guest_to_neighbours_A": {"Al": [2.64, 2.64, 2.65, 2.65], "Sc": [2.81, 2.82, 2.82, 2.84]}, "guest_Voronoi_volume_A3": 17.0, "largest_move_of_the_host_A": 0.12, "guest_Bader_charge_e": -1.68, "guest_Hirshfeld_moment_muB": 0.0}, "PBEsol": {"guest_Hirshfeld_moment_muB": 0.0}, "RPBE": {"guest_Hirshfeld_moment_muB": 0.0}}], "at_the_interface": [{"form": "in place of Al, 0.8 Å from the plane", "such_places_per_nm2": 2.59, "r²SCAN": {"site_without_the_guest": {"neighbours": "1 Si at a mean 2.58 Å, 3 Sc at a mean 2.88 Å, 6 Al at a mean 2.90 Å and 3 C at a mean 3.68 Å", "Voronoi_volume_A3": 17.7}, "guest_off_that_site_A": 0.77, "guest_to_neighbours_A": {"Si": [2.18], "Al": [2.44, 2.58], "Sc": [2.77, 2.8]}, "guest_Voronoi_volume_A3": 18.3, "largest_move_of_the_host_A": 0.35, "guest_Bader_charge_e": -1.66, "guest_Hirshfeld_moment_muB": 0.0, "segregation_energy_eV": -1.84}, "PBEsol": {"guest_Hirshfeld_moment_muB": 0.0}, "RPBE": {"guest_Hirshfeld_moment_muB": 0.0}}, {"form": "in place of Al, 0.8 Å from the plane", "such_places_per_nm2": 2.59, "r²SCAN": {"site_without_the_guest": {"neighbours": "1 Si at a mean 2.53 Å, 6 Al at a mean 2.90 Å, 3 Sc at a mean 2.93 Å and 3 C at a mean 3.64 Å", "Voronoi_volume_A3": 17.9}, "guest_off_that_site_A": 0.66, "guest_to_neighbours_A": {"Si": [2.2], "Al": [2.44, 2.88], "Sc": [2.76, 2.91, 3.08]}, "guest_Voronoi_volume_A3": 18.6, "largest_move_of_the_host_A": 0.22, "guest_Bader_charge_e": -1.6, "guest_Hirshfeld_moment_muB": 0.0, "segregation_energy_eV": -1.56}}, {"form": "in place of Al, 1.2 Å from the plane", "such_places_per_nm2": 2.59, "r²SCAN": {"site_without_the_guest": {"neighbours": "3 Si at a mean 3.11 Å, 6 Al at a mean 2.89 Å, 3 Sc at a mean 2.91 Å and 1 C at a mean 3.12 Å", "Voronoi_volume_A3": 17.8}, "guest_off_that_site_A": 0.56, "guest_to_neighbours_A": {"Al": [2.5, 2.59, 2.8, 2.89, 3.01], "Sc": [2.57, 2.73, 2.89], "Si": [3.36, 3.6, 3.62]}, "guest_Voronoi_volume_A3": 17.6, "largest_move_of_the_host_A": 0.28, "guest_Bader_charge_e": -1.62, "guest_Hirshfeld_moment_muB": 0.0, "segregation_energy_eV": -1.26}}, {"form": "in place of Al, 1.7 Å from the plane (the roomiest site)", "such_places_per_nm2": 2.59, "r²SCAN": {"site_without_the_guest": {"neighbours": "3 Si at a mean 3.13 Å, 3 Sc at a mean 2.90 Å, 6 Al at a mean 2.90 Å and 4 C at a mean 3.80 Å", "Voronoi_volume_A3": 17.9}, "guest_off_that_site_A": 0.66, "guest_to_neighbours_A": {"Al": [2.56, 2.56, 2.66, 2.88], "Sc": [2.69, 2.71, 2.79], "Si": [3.33, 3.37, 3.82]}, "guest_Voronoi_volume_A3": 17.5, "largest_move_of_the_host_A": 0.38, "guest_Bader_charge_e": -1.64, "guest_Hirshfeld_moment_muB": 0.0, "segregation_energy_eV": -1.09}}, {"form": "in place of Al, 3.7 Å from the plane (the tightest site)", "such_places_per_nm2": 2.59, "r²SCAN": {"site_without_the_guest": {"neighbours": "4 Sc at a mean 2.84 Å and 8 Al at a mean 2.91 Å", "Voronoi_volume_A3": 16.9}, "guest_off_that_site_A": 0.46, "guest_to_neighbours_A": {"Sc": [2.61, 2.67, 2.79, 2.8], "Al": [2.63, 2.65, 2.74, 2.78]}, "guest_Voronoi_volume_A3": 16.5, "largest_move_of_the_host_A": 0.23, "guest_Bader_charge_e": -1.65, "guest_Hirshfeld_moment_muB": 0.0, "segregation_energy_eV": -0.79}}, {"form": "in place of Al, 3.6 Å from the plane", "such_places_per_nm2": 2.59, "r²SCAN": {"site_without_the_guest": {"neighbours": "4 Sc at a mean 2.88 Å and 8 Al at a mean 2.90 Å", "Voronoi_volume_A3": 17.1}, "guest_off_that_site_A": 0.56, "guest_to_neighbours_A": {"Al": [2.63, 2.66, 2.69, 2.72], "Sc": [2.72, 2.76, 2.76, 2.77]}, "guest_Voronoi_volume_A3": 16.7, "largest_move_of_the_host_A": 0.27, "guest_Bader_charge_e": -1.67, "guest_Hirshfeld_moment_muB": 0.0, "segregation_energy_eV": -0.4}}], "lowest_form": {"segregation_energy_eV": {"r²SCAN": -1.84, "PBEsol": -1.41, "RPBE": -1.55}, "agreement": "The methods agree on the sign. In r²SCAN, PBEsol and RPBE the interface binds the guest. They span 0.43 eV, or 23% of the largest."}, "cohesion": {"method": "The cell is parted between its two materials by 13 Å of vacuum, with a dipole correction, and relaxed. The change in the work of separation is the guest's energy on the faces less that in its lowest form at the interface (Rice and Wang's measure), so a positive one strengthens it and a negative one embrittles it. This is ideal brittle parting, with no plasticity, and it matters only as far as the guest gathers there. r²SCAN relaxed 6 of the potential's forms on the faces. The two materials stay joined at the cell's second interface.", "lab_check": "This sort missed its lab check, of the sign of a guest's effect on adhesion. With the guest in the lowest form that counted on either face, r²SCAN (in some cases r²SCAN+rVV10) had the right sign in 12 of 13 cases where it lowers a measured adhesion, and in 6 of 11 where it raises one (3 of 11 before we found values on oxides' faces unsound, and stopped counting them). With the guest kept on the wire's face those were 9 of 13 and 9 of 11. Most of the measurements are loose, and a bare face can be far more reactive than a real one.", "doubts": ["Some of these results are doubtful; see the notes after them."], "with_the_guest_on_the_face_of_the_wire": {"form": "1.6 Å beyond the outermost plane of the face of Al3Sc, with one Al site left empty 3.6 Å away", "r²SCAN": {"site_without_the_guest": {"neighbours": "6 Al at a mean 2.91 Å and 3 Sc at a mean 2.94 Å"}, "guest_off_that_site_A": 3.56, "guest_to_neighbours_A": {"Al": [2.31, 2.4], "Sc": [2.44]}, "largest_move_of_the_host_A": 0.22, "guest_Bader_charge_e": -1.53, "guest_Hirshfeld_moment_muB": 0.0, "change_in_work_function_eV": 0.03, "segregation_energy_eV": -2.03}, "PBEsol": {"guest_Hirshfeld_moment_muB": 0.0}, "RPBE": {"guest_Hirshfeld_moment_muB": 0.0}, "change_in_work_of_separation_eV_per_guest": {"r²SCAN": -0.19, "PBEsol": -0.19, "RPBE": -0.3}, "at_this_coverage": {"r²SCAN": {"J_m2": -0.03, "percent_of_the_clean_work": -1.1}}, "agreement": "The methods agree on the sign. In r²SCAN, PBEsol and RPBE it lowers the work of separation of the interface. They span 0.11 eV, or 37% of the largest.", "on_another_form": "In PBEsol the change is that of another of r²SCAN's forms there, which lies lower in that method."}, "with_the_guest_on_the_face_of_the_other_material": {"form": "1.8 Å beyond the outermost plane of the face of SiC, with one Al site left empty on the other face", "r²SCAN": {"site_without_the_guest": {"neighbours": "6 Al at a mean 2.91 Å and 3 Sc at a mean 2.94 Å"}, "guest_to_neighbours_A": {"Si": [2.28, 2.28], "C": [2.81, 3.26, 3.26]}, "largest_move_of_the_host_A": 0.21, "guest_Bader_charge_e": -1.22, "guest_Hirshfeld_moment_muB": 0.11, "change_in_work_function_eV": 0.03, "segregation_energy_eV": -1.57}, "PBEsol": {"guest_Hirshfeld_moment_muB": 0.04}, "RPBE": {"guest_Hirshfeld_moment_muB": 0.04}, "change_in_work_of_separation_eV_per_guest": {"r²SCAN": 0.27}, "at_this_coverage": {"r²SCAN": {"J_m2": 0.04, "percent_of_the_clean_work": 1.5}}}, "notes_on_the_results": {"doubts": ["In r²SCAN, PBEsol and RPBE, on the faces, the cell without the guest is magnetic, and the guest can change its moments.", "The clean Al3Sc parts more easily within itself, so this isn't where the joint would break, and its own atoms may also gain by staying on the other face."]}}, "structure": {"about": "The lowest form at the interface, relaxed in r²SCAN, in Å, from the guest outwards. The interface is normal to z.", "cell": [[11.558, 0.0, 0.0], [-5.779, 10.01, 0.0], [-5.779, 3.337, 24.418]], "atoms": "S 0.00 0.00 0.00; Si 0.01 0.11 2.18; Al -1.04 2.16 -0.47; Al -2.53 -0.34 -0.38; Sc 1.95 1.91 -0.50; Sc -0.68 -2.63 -0.68; C 0.46 -1.66 2.68; C 1.34 1.44 2.59; C -1.74 0.64 2.70; Al 0.66 1.28 -2.98; Al -0.78 -1.21 -3.04; Al 2.25 -2.76 -0.48; Si -0.91 -2.96 1.99; Al 3.62 -0.37 -0.52; Si 2.20 -2.21 2.00; Si -3.07 -0.63 2.04; Si -2.14 2.40 2.00; Si 3.13 0.89 1.98; Sc 2.12 -1.18 -2.94; Al -2.30 1.30 -2.81; Si 0.89 3.29 1.98; Sc -3.81 2.29 -0.39; C -2.68 -2.42 2.68; C 3.55 -0.90 2.62; Al 0.75 4.46 -0.46; Al -3.50 -3.01 -0.48; C -0.88 3.73 2.64; Al 0.72 -3.64 -2.88; Al 3.53 1.27 -2.83; Sc -0.77 3.75 -2.84; Sc -3.65 -1.25 -2.85; Si 0.46 -1.66 4.55; Si 1.36 1.45 4.52; Si -1.76 0.65 4.57; Al 2.15 3.75 -2.79; Al -2.18 -3.73 -2.87; Al -5.24 -0.33 -0.48; Al -2.19 4.78 -0.48; Sc -0.83 0.47 -5.26; C 1.79 -0.36 5.13; C -1.33 -1.15 5.16; C 2.63 -4.00 2.64; C -0.42 1.95 5.13; C -4.88 -0.11 2.63; C -3.97 2.93 2.56; Al 2.09 0.45 -5.27; C 2.21 4.54 2.64; Al 0.66 -2.05 -5.29; Si -2.66 -2.43 4.55; Si 3.56 -0.88 4.52; Si 5.33 -1.36 2.00; Al 3.63 -3.69 -2.80; Al 5.03 -1.24 -2.81; Si -0.88 3.74 4.52; Si -5.36 1.66 1.99; Al -5.12 1.29 -2.81; Al -3.65 3.83 -2.81; Sc 5.23 -2.94 -0.35; Al 0.66 2.94 -5.23; Al -2.24 -2.06 -5.26; C 0.90 -3.45 5.15; C -3.55 1.16 5.14; C 2.69 2.72 5.12; Al -2.25 2.96 -5.21; Al -3.70 0.45 -5.22; Si 2.66 -3.98 4.53; Si 4.38 -4.53 1.99; Al 3.56 -2.06 -5.24; Si -4.89 -0.12 4.53; Si -3.98 2.95 4.50; Si 2.23 4.53 4.53; Si -4.48 4.74 2.00; Al -6.61 2.09 -0.49; Al 3.55 2.94 -5.22; Al -0.78 -4.56 -5.25; C -2.21 -4.22 5.15; C 4.00 -2.68 5.12; Al -5.06 4.86 -0.49; C 5.74 -3.19 2.55; C -4.45 -1.92 5.13; C -2.66 4.24 5.11; C 0.45 5.03 5.11; Sc 4.99 0.44 -5.17; Sc 2.12 -4.55 -5.19; Si -1.32 -1.15 7.04; Si 1.79 -0.35 7.03; Si -0.42 1.95 7.02; C 0.00 0.14 7.62; Al 0.64 -0.41 -7.60; Al -5.12 2.96 -5.21; Si 0.91 -3.44 7.03; C -7.12 2.19 2.62; Al -0.81 2.10 -7.60; Al -2.25 -0.39 -7.60; Si -3.54 1.18 7.03; Si 5.76 -3.19 4.50; Si 2.69 2.71 7.02; Al 6.50 -3.76 -2.79; Sc -6.50 3.81 -2.86; Sc 2.07 2.10 -7.63; Sc -0.81 -2.91 -7.63; C 2.24 -2.14 7.63; C -0.86 -2.93 7.66; C -3.10 -0.64 7.63; C -2.21 2.46 7.60; C 0.92 3.22 7.60; C 3.14 0.91 7.65; Al 3.54 -0.41 -7.59; Al 2.09 -2.93 -7.60; C -6.66 0.40 5.13; C -5.75 3.47 5.12; Si 4.02 -2.67 7.02; Si -4.43 -1.92 7.03; Al 6.45 -2.07 -5.20; Al 5.01 -4.58 -5.21; C -6.23 5.26 2.67; Si -2.64 4.26 7.01; Si 7.55 -3.66 2.00; Si 0.47 5.02 7.01; Si -7.10 2.20 4.52; Sc -3.70 2.12 -7.61; Si -7.58 4.02 2.01; Al -7.86 4.59 -0.43; Al 4.96 2.10 -7.57; Si -6.21 5.27 4.54; Al 0.62 -5.41 -7.57; C -3.96 -3.71 7.62; C 5.36 -1.39 7.65; C -5.32 1.69 7.65; C -1.31 5.55 7.60; Si 0.00 0.16 9.52; Sc 4.98 -2.92 -7.61; Si -6.65 0.40 7.03; Si -5.74 3.48 7.02; Al 6.42 -0.39 -7.57; Al 3.52 -5.41 -7.58; Si -3.07 -0.58 9.52; C -4.42 4.79 7.62; Al -0.80 -1.21 -9.92; Si 2.29 -2.18 9.52; Si -0.85 -2.93 9.56; Si 0.89 3.21 9.51; Si -2.19 2.51 9.51; Si 3.12 0.90 9.55; Al 0.62 1.22 -9.99; C 1.32 1.40 10.09; C -1.78 0.69 10.09; Sc 2.11 -1.33 -9.98; Al -2.25 1.30 -9.98; C 0.44 -1.62 10.20; Sc 7.89 -4.58 -5.19; Al 3.48 1.21 -9.92; Al 0.63 -3.80 -9.91; C -0.85 3.75 10.03; C -2.63 -2.46 10.20; C 3.62 -0.91 10.20; Si -5.30 1.73 9.55; Si -1.26 5.52 9.51; Al 5.00 -1.25 -9.91; Al 3.52 -3.80 -9.97; C -3.98 3.04 10.09; C -4.83 -0.06 10.20; Al 7.86 -2.89 -7.58; Al 6.42 -5.40 -7.59; C -7.51 4.00 7.63; Si -6.16 -1.40 9.55; Si -4.39 4.80 9.52; Al 6.37 1.30 -9.92; Al 2.03 -6.24 -9.98; C 5.87 -3.21 10.09; Si -7.97 5.79 7.03; C -3.03 6.08 10.09; Al -0.70 -1.30 12.10; Al 0.81 1.42 12.09; Al -2.04 1.09 12.12; Sc 2.04 -1.17 12.11; Al 6.41 -3.73 -9.98; C -7.13 2.20 10.20; Sc 4.95 -6.25 -9.94; Sc 7.88 -1.17 -9.97; Sc -3.82 -1.30 12.11; Si -7.56 3.99 9.52; C -6.15 5.31 10.20; Al -3.71 3.47 12.09; Al 9.29 -5.41 -7.58; Sc 4.92 0.41 -12.20; Al -5.19 1.04 12.21; Al -2.56 6.10 12.12; Al -6.81 -1.15 12.21; Al 9.23 -3.74 -9.92; Al 7.78 -6.24 -9.98; Sc -6.56 3.70 12.11; C -9.31 4.47 10.09; Al -5.30 6.14 12.10; Al -7.90 1.35 12.21; Si -9.74 6.28 9.52; Sc 10.63 -6.25 -9.97; Al -8.12 6.40 12.10; Al -9.52 4.05 12.12; Al -11.23 6.36 12.09"}, "run_times": ["relaxations with the learned potential PET-MAD, which propose the guest's sites, 3 runs (108 to 200 atoms): 130 to 346 s each on 16 vCPUs (AMD EPYC, Intel Xeon).", "r²SCAN relaxation, 11 runs (108 to 200 atoms): 45 to 362 s each on 8 vCPUs (AMD EPYC, Intel Xeon).", "r²SCAN single point, with a search for lower electronic states, in the DFT code, 2 runs (108 atoms): 245 to 449 s each on 8 vCPUs (AMD EPYC, Intel Xeon).", "PBEsol stresses of the perfect crystal, for its lattice, in the DFT code (4 atoms): 5 s on 16 vCPUs (AMD EPYC).", "PBEsol single point, with a search for lower electronic states, in the DFT code, 2 runs (108 atoms): 123 to 311 s each on 8 vCPUs (AMD EPYC, Intel Xeon).", "RPBE stresses of the perfect crystal, for its lattice, in the DFT code (4 atoms): 5 s on 16 vCPUs (AMD EPYC).", "RPBE single point, with a search for lower electronic states, in the DFT code, 2 runs (108 atoms): 108 to 112 s each on 8 vCPUs (AMD EPYC).", "r²SCAN single point, with a search for lower electronic states, in the DFT code, 3 runs (200 atoms): 25 to 62 s each on one H200.", "r²SCAN single point, with a search for lower electronic states, in the DFT code, 6 runs (200 atoms): 413 to 3,200 s each on 16 vCPUs (AMD EPYC, Intel Xeon).", "PBEsol single point, with a search for lower electronic states, in the DFT code (200 atoms): 307 s on 16 vCPUs (Intel Xeon).", "PBEsol single point, with a search for lower electronic states, in the DFT code, 2 runs (200 atoms): 20 s each on one H200.", "RPBE single point, with a search for lower electronic states, in the DFT code (200 atoms): 304 s on 16 vCPUs (Intel Xeon).", "RPBE single point, with a search for lower electronic states, in the DFT code, 2 runs (200 atoms): 20 to 24 s each on one H200.", "r²SCAN relaxation, in which at least one calculation stopped for want of memory, 12 runs: 318 to 1,370 s each on 8 vCPUs (AMD EPYC, AMD EPYC 9755, Intel Xeon).", "r²SCAN relaxation, 2 runs (200 atoms): 13 to 16 s each on one H200.", "r²SCAN relaxation, 5 runs (200 atoms): 588 to 1,291 s each on 16 vCPUs (AMD EPYC, Intel Xeon).", "r²SCAN relaxation, 5 runs (200 atoms): 16 to 23 s each on one H100.", "r²SCAN single point, with a search for lower electronic states, in the DFT code, 6 runs (200 atoms): 27 to 59 s each on one H100.", "PBEsol single point, with a search for lower electronic states, in the DFT code, 3 runs (200 atoms): 24 to 65 s each on one H100.", "RPBE single point, with a search for lower electronic states, in the DFT code, 3 runs (200 atoms): 22 to 63 s each on one H100."]}